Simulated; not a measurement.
{"formula": "Nb3Te", "space_group": "Pm-3n", "property": "electron–phonon coupling and superconductivity", "method": {"name": "Harmonic phonons and their coupling to the electrons by linear response in r²SCAN, without spin–orbit coupling, and then the isotropic Eliashberg equations, with an assumed μ* of 0.13, the conventional value (arXiv:cond-mat/9604124), which we take at the phonons' root mean square energy", "program": "dft", "known_error": "In our tests on 39 superconductors it gave 0.3 to 5.5 times the measured transition temperature, and typically 1.3 times, on 20 its λ was typically 1.5 times the value inferred from experiment, and a few metals that hardly superconduct, or don't, got transitions of up to 12 K."}, "notes": ["The mesh of phonons stands for a supercell 16 Å wide. The electrons' smearing of 0.4 eV, with which the phonons were calculated, can hide a weak charge-density wave. For the sums over the Fermi surface, the phonons and their coupling were interpolated onto a much denser mesh.", "Our own script gets the gap at 0 K, which is Δ and not 2Δ, from the isotropic transition by Mitrović's fit, the coherence length from that gap, and the penetration depth from λ and the plasma energy, as means over directions for a crystal without defects.", "The remaining notes are on the crystal's structure and ground state.", "The measured crystal that matches it was made under high pressure, and may be only metastable at normal pressure."], "caution": "Some of these results are doubtful; see the notes after them.", "structure": {"cell": {"a": 5.269}, "sites": [["Nb", "6c", 0.25, 0, 0.5], ["Te", "2a", 0, 0, 0]], "relaxed_in": "r²SCAN", "starting_structure": "a measured one from the Crystallography Open Database"}, "values": {"electron_phonon_coupling_lambda": 0.62, "lambda_by_the_element_that_moves": {"Nb": 0.47, "Te": 0.15}, "three_lowest_branches_share_of_lambda_percent": 17, "most_strongly_coupled_share_of_the_zone_that_gives_half_of_lambda_percent": 46, "superconducting_temperature_K": 3.7, "superconducting_temperature_at_other_mu_star_K": {"0.10": 5.3, "0.16": 2.4}, "superconducting_temperature_anisotropic_K": 3.9, "superconducting_temperature_by_mcmillans_formula_K": 4.0, "superconducting_temperature_by_allen_and_dynes_formula_K": 4.1, "superconducting_gap_meV": 0.57, "gap_spread_percent": 35, "london_penetration_depth_nm": 55, "coherence_length_nm": 120, "sommerfeld_coefficient_with_phonon_enhancement_mJ_per_K2_per_mol_of_formula_units": 7.8, "states_of_both_spins_at_fermi_level_per_eV_per_atom": 0.51, "plasma_energy_eV": 4.6, "root_mean_square_fermi_speed_1e6_m_per_s": 0.54, "coupling_weighted_logarithmic_mean_phonon_energy_meV": 19, "coupling_weighted_root_mean_square_phonon_energy_meV": 20, "lambda_times_mean_square_phonon_energy_meV2": 260, "phonon_energy_below_which_half_of_lambda_lies_meV": 19, "highest_phonon_energy_meV": 33}, "measured": ["Measured: superconducting temperature 2.5 K (A15)."], "ground_state": {"method": "r²SCAN", "program": "dft", "energy_above_hull_meV_per_atom": 29, "magnetic_order": "none"}, "notes_on_the_results": {"notes": ["The anisotropic transition temperature is from equations that let the gap vary over the Fermi surface, and follow the density of states away from the Fermi level. At a quarter of that temperature, the middle 90% of the states at the Fermi level have gaps of 0.45 to 0.66 meV, a spread of 35% of their mean.", "With an eighth of the points on the mesh for the Fermi surface, λ comes out 3% lower, and the transition 0.4 K lower. The full mesh's density of states is within 3% of the converged one. The phonons' own mesh wasn't refined. The phonons were calculated directly at none of the wavevectors that would double the primitive cell, so an instability there could be missed."]}, "run_times": {"this_property": ["r²SCAN single point, 2 runs (8 atoms): 5 s (54 k-points) and 10 s (686 k-points) on 4 vCPUs (AMD EPYC).", "r²SCAN relaxation (8 atoms, 256 k-points, 3 steps): 9 s on 4 vCPUs (AMD EPYC).", "r²SCAN DFPT electron–phonon coupling with its ground state, Boltzmann resistivity and Eliashberg equations (8 atoms, 6×6×6 k-mesh, 3×3×3 q-mesh, 16×16×16 fine k- and q-mesh): 26 min on 60 vCPUs (Intel Xeon).", "Together these used 26 vCPU-hours."]}}